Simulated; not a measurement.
{"formula": "Y2O2(CN2)", "space_group": "P-3m1", "property": "electric field gradients and quadrupole couplings", "method": {"name": "r²SCAN", "program": "dft", "known_error": "In our tests on 74 crystals, 83 quadrupole couplings of various elements lay typically 10% from the measured ones, and within 25% four times in five, though small ones can be far off."}, "notes": ["The gradients are for atoms at rest. Vzz is the tensor's principal value of largest size. A coupling is the size of eQVzz/h, for the isotope's tabulated quadrupole moment Q (Stone, IAEA, INDC(NDS)-0833, 2021).", "The remaining notes are on the crystal's structure and ground state.", "The gap in r²SCAN is typically 20 to 30% too narrow, by our tests."], "values": {"sites": {"Y": {"Vzz_1e21_V_per_m2": 5.82, "asymmetry": 0.0}, "C": {"Vzz_1e21_V_per_m2": -4.22, "asymmetry": 0.0}, "O": {"Vzz_1e21_V_per_m2": -0.72, "asymmetry": 0.0, "isotope": "17O", "quadrupole_coupling_size_MHz": 0.448, "highest_NQR_line_MHz": 0.134}, "N": {"Vzz_1e21_V_per_m2": 1.52, "asymmetry": 0.0, "Vzz_axis": "along c (towards a neighbouring C)", "isotope": "14N", "quadrupole_coupling_size_MHz": 0.749, "highest_NQR_line_MHz": 0.562}}}, "structure": {"cell": {"a": 3.708, "c": 8.18}, "sites": [["Y", "2d", "1/3", "2/3", 0.3226], ["C", "1a", 0, 0, 0], ["O", "2d", "1/3", "2/3", 0.6033], ["N", "2c", 0, 0, 0.15]], "relaxed_in": "r²SCAN", "starting_structure": "a calculated one from the Materials Project"}, "ground_state": {"method": "r²SCAN", "program": "dft", "energy_above_hull_meV_per_atom": 0, "magnetic_order": "none"}, "notes_on_the_results": {"notes": ["By Löwdin's projections, N's p orbital along the axis of Vzz holds 1.33 electrons, and the two across it 1.42 each on average. These counts move charge from anions to cations, so they compare only between sites with like neighbours, and to about 0.03 electron. So small an imbalance says little about the gradient."]}, "run_times": {"this_property": ["r²SCAN single point with electric field gradients (7 atoms, 450 k-points): 6 s on 4 vCPUs (Intel Xeon).", "r²SCAN single point (7 atoms, 450 k-points): 3 s on 4 vCPUs (AMD EPYC).", "Together these used 36 vCPU-seconds."]}}